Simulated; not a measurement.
{"formula": "Pb5V3O12F", "space_group": "P6_3/m", "property": "electric field gradients and quadrupole couplings", "method": {"name": "r²SCAN", "program": "dft", "known_error": "In our tests on 74 crystals, 83 quadrupole couplings of various elements lay typically 10% from the measured ones, and within 25% four times in five, though small ones can be far off."}, "notes": ["The gradients are for atoms at rest. Vzz is the tensor's principal value of largest size. A coupling is the size of eQVzz/h, for the isotope's tabulated quadrupole moment Q (Stone, IAEA, INDC(NDS)-0833, 2021). A site's number counts its element's sites in the structure's order.", "Spin–orbit coupling is left out, which can move the gradients at and beside Pb. In our tests it moved some heavy elements' by next to nothing, and Bi's in Bi₂Se₃ by over half.", "We haven't compared a gradient at Pb1 and Pb2 with measurement, so the known error doesn't cover it.", "The remaining notes are on the crystal's structure and ground state.", "In our tests on thirteen oxides of pentavalent V, the gap in r²SCAN was from 13% narrower than the measured one to 30% wider, and more often wider.", "With spin–orbit coupling a gap in r²SCAN is usually too narrow, so it needn't be nearer the real one than the gap without."], "caution": "Some of these results are doubtful; see the notes after them.", "structure": {"cell": {"a": 10.194, "c": 7.431}, "sites": [["Pb", "4f", "1/3", "2/3", 0.0091], ["Pb", "6h", 0.2487, 0.0088, 0.25], ["V", "6h", 0.4024, 0.3753, 0.25], ["O", "6h", 0.1662, 0.6724, 0.25], ["O", "6h", 0.5229, 0.1202, 0.25], ["O", "12i", 0.0882, 0.3455, 0.568], ["F", "2a", 0, 0, 0.25]], "relaxed_in": "r²SCAN", "starting_structure": "a calculated one from the Materials Cloud three-dimensional crystals database, as copied in the data set Massive Atomic Diversity"}, "values": {"sites": {"Pb1": {"Vzz_1e21_V_per_m2": -15.1, "asymmetry": 0.0}, "Pb2": {"Vzz_1e21_V_per_m2": 9.16, "asymmetry": 0.68}, "V": {"Vzz_1e21_V_per_m2": -1.98, "asymmetry": 0.57, "Vzz_axis": "at right angles to c (towards a neighbouring O)", "isotope": "51V", "quadrupole_coupling_size_MHz": 2.49, "highest_NQR_line_MHz": 0.515}, "O1": {"Vzz_1e21_V_per_m2": -1.53, "asymmetry": 0.94, "isotope": "17O", "quadrupole_coupling_size_MHz": 0.946, "highest_NQR_line_MHz": 0.253}, "O2": {"Vzz_1e21_V_per_m2": 1.45, "asymmetry": 0.53, "isotope": "17O", "quadrupole_coupling_size_MHz": 0.897, "highest_NQR_line_MHz": 0.256}, "O3": {"Vzz_1e21_V_per_m2": -1.35, "asymmetry": 0.37, "isotope": "17O", "quadrupole_coupling_size_MHz": 0.836, "highest_NQR_line_MHz": 0.244}, "F": {"Vzz_1e21_V_per_m2": -3.52, "asymmetry": 0.0}}}, "ground_state": {"method": "r²SCAN", "program": "dft", "energy_above_hull_meV_per_atom": 0, "magnetic_order": "none"}, "notes_on_the_results": {"notes": ["By Löwdin's projections, V's d orbitals hold 3.30 electrons, and dxy + dx²−y² − (dxz + dyz)/2 − dz² is −0.01, with z along the axis of Vzz. These counts move charge from anions to cations, so they compare only between sites with like neighbours, and to about 0.03 electron. A positive imbalance makes Vzz more positive, but uneven p orbitals, which aren't counted, often outweigh it.", "Where the asymmetry is near 1, Vzz's sign and axis say little.", "The remaining notes are on the crystal's structure and ground state.", "The ground state's band edges weren't searched for again with spin–orbit coupling, so its gap with that may be too wide."]}, "run_times": {"this_property": ["r²SCAN single point with electric field gradients (42 atoms, 80 k-points): 19 s on 16 vCPUs (AMD EPYC).", "r²SCAN single point (42 atoms, 80 k-points): 37 s on 16 vCPUs (AMD EPYC).", "Together these used 15 vCPU-minutes."]}}